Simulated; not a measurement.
{"formula": "AgZn3", "space_group": "P-6m2", "property": "plasma frequency and Fermi velocity", "method": {"name": "r²SCAN", "program": "The DFT code and BoltzTraP2 26.3.1", "known_error": "In our tests on 28 metals, its plasma frequencies missed the measured ones by 13% in the median and were mostly too high, most of all in the magnets Fe and FeSn, at 1.7 and 2.6 times the measured."}, "notes": ["BoltzTraP2 interpolated the bands from 1600 irreducible k-points. The sums over the Fermi surface are at 300 K, without spin–orbit coupling. The plasma frequency is Drude's, unscreened. All electrons are taken to have one mean free path λ, which isn't calculated. Correlations that make electrons heavier are left out."], "caution": "The crystal's structure or ground state is in some doubt; see the notes after the results.", "structure": {"cell": {"a": 2.83, "c": 8.646}, "sites": [["Ag", "1a", 0, 0, 0], ["Zn", "1b", 0, 0, 0.5], ["Zn", "2h", "1/3", "2/3", 0.2559]], "relaxed_in": "r²SCAN", "starting_structure": "a calculated one from the Materials Project"}, "values": {"plasma_frequency_eV": 8.21, "rms_fermi_velocity_1e5_m_per_s": 13.0, "resistivity_times_mean_free_path_1e-16_ohm_m2": 9.98, "lowest_plasma_frequency_eV": 8.16, "highest_plasma_frequency_eV": 8.32, "resistivity_times_mean_free_path_along_best_axis_1e-16_ohm_m2": 9.55, "resistivity_times_mean_free_path_along_worst_axis_1e-16_ohm_m2": 11.0}, "ground_state": {"method": "r²SCAN", "program": "dft", "energy_above_hull_meV_per_atom": 19, "magnetic_order": "none"}, "notes_on_the_results": {"notes": ["The plasma frequency is 8.16 eV in the ab plane and 8.32 along c, with a root mean square of 8.21. On their own k-mesh, these sums have 0.23 states per eV and atom at the Fermi level.", "The resistivity times λ is 9.55 × 10⁻¹⁶ Ω m² in the ab plane and 11.0 along c, with a harmonic mean of 9.98.", "The remaining notes are on the crystal's structure and ground state.", "Another structure of this formula, one from the Materials Project in space group P6_3/mmc, lies 13 meV per atom below the crystal."]}, "run_times": {"this_property": ["r²SCAN single point with band energies, 8 runs (4 atoms, 980 k-points): from 10 s (bands at 120 k-points) to 30 s (bands at 800 k-points) on 4 vCPUs (AMD EPYC), summing to 2.5 min.", "BoltzTraP2, band interpolation and Boltzmann transport, 4 runs (4 atoms, 4 bands): from 8 s (280 irreducible k-points) to 25 s (1,600 irreducible k-points) on 4 vCPUs (Intel Xeon), summing to 53 s.", "Together these used 14 vCPU-minutes."]}}